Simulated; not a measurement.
{"formula": "SrC2O2N2", "space_group": "R3c", "property": "point defect", "of": {"defect": "F on O's site", "site": ["O", "18b", 0.1704, 0.4175, 0.5421]}, "method": {"name": "DD-RSH-CAM supercell at one k-point, with the atoms held where r²SCAN left them after a search in PBEsol, and corrected for its size", "program": "VASP 6.6.1, with our DFT code for the band gap and the permittivities, and pydefect 0.10.1 for the correction", "known_error": "Seventeen donors' levels were 0.19 eV from measured ones on average, but the six deeper than 0.1 eV were 0.4 off and the worst 1.7."}, "notes": ["The study in r²SCAN has these doubts. A charge more negative than −1 would be unusual for this defect, and isn't counted. Its last electrons may be trapped on the host's atoms beside it. Whether a charge more negative than −1 is stable isn't known, since that turns on an energy that this method can't give. The hybrid ran only on its structures, so a level beside a charge of −2 isn't settled here either.", "Only the nearest neighbours are listed, so longer bonds may be left out.", "In our tests on nine oxides of Zn, Cd or main-group metals, DD-RSH-CAM's gap was always wider than the measured one, by 0.7 eV on average. So this gap may be too wide, and levels may lie nearer one edge or both than is given.", "The remaining notes are on the crystal's structure and ground state.", "The gap in r²SCAN is typically 20 to 30% too narrow, by our tests."], "caution": "Some of these results are doubtful; see the notes after them.", "values": {"host_band_gap_eV": 7.28, "stable_charges": [1, -1], "further_charges_may_be_stable": true, "transition_levels": [{"charges": "+1/-1", "above_valence_band_eV": 4.33, "below_conduction_band_eV": 2.95}]}, "structure": {"cell": {"a": 11.914, "c": 12.56}, "sites": [["Sr", "18b", 0.0049, 0.3573, 0], ["C", "18b", 0.1204, 0.022, 0.1416], ["C", "18b", 0.1263, 0.0423, 0.8811], ["O", "18b", 0.141, 0.4278, 0.8132], ["O", "18b", 0.1704, 0.4175, 0.5421], ["N", "18b", 0.023, 0.1247, 0.6405], ["N", "18b", 0.0442, 0.1306, 0.3827]], "relaxed_in": "r²SCAN", "starting_structure": "a measured one from the Crystallography Open Database"}, "ground_state": {"method": "r²SCAN", "program": "our DFT code", "energy_above_hull_meV_per_atom": 0, "magnetic_order": "none"}, "notes_on_the_results": {"notes": ["Charges from +1 to −3 were calculated, in a supercell of 84 atoms whose images lie 10.8 Å apart. There, at one mean-value k-point, away from Γ, VASP relaxed 19 defect structures with PBEsol, and then, with r²SCAN, the best at each charge that the defect held. A relaxation stops, often at its first step in the second functional, once it is predicted to gain under 4 meV more in the first or 8 meV in the second, and that gain is counted. One that runs out of steps may have up to 50 meV left. The size correction (after Kumagai and Oba) uses a static permittivity of 8.8 to 8.9 by axis. Of two sites it is on the one that is lowest at a charge of +1, by 0.19 eV in PBEsol. Its other charges were started only there, and on another site its levels may differ.", "VASP then ran DD-RSH-CAM on five of the defect's structures and on the perfect cell, with the atoms held. Those are the states that were stable in r²SCAN or might become so, and the hybrid hasn't tested any other charge. The valence-band top is the perfect cell's highest level, moved by r²SCAN's step from its k-point to the true top, and the gap of 7.3 eV is DD-RSH-CAM's by our DFT code. DD-RSH-CAM's share of exact exchange falls from 100% at short range to 33% at long range, which is the inverse of the crystal's electronic permittivity, and is half way between at 0.3 Å.", "As the Fermi level rises through the gap, the defect's charge seems to go from +1 to −1, then −2, then −3. (+1/−1) lies 4.33 eV above the valence-band top and 2.95 eV below the conduction-band bottom. It takes more than one electron at once (negative U), and there the charge 0 lies 0.35 eV higher. (−1/−2) isn't settled, and came out 6.14 eV above the valence-band top and 1.14 eV below the conduction-band bottom. (−2/−3) isn't settled, and came out 6.77 eV above the valence-band top and 0.51 eV below the conduction-band bottom.", "Counting from the valence-band top, the study from r²SCAN's energies, in HSE06's gap of 5.4 eV, has (+1/−1) at 3.06 eV; (−1/−2) at 4.88 eV. That puts (+1/−1) 2.32 eV and (−1/−2) 0.50 eV below HSE06's conduction-band bottom. Not all of that study's levels are settled.", "At a charge of +1, it has 1 C at 1.38 Å, where O had 1 C at 1.29 Å. At a charge of −1, it has 3 Sr at 2.35 to 2.45 Å, 1 N at 2.69 Å, 1 C at 2.73 Å and 1 O at 2.87 Å, where O had 1 C at 1.29 Å and 1 Sr at 2.54 Å, and lies 1.2 Å off the site. At a charge of −2, with one unpaired electron and 69% of the atoms' spin on one C, it has 3 Sr at 2.37 to 2.43 Å, 1 O at 2.85 Å and 1 N at 2.88 Å, where O had 1 C at 1.29 Å and 1 Sr at 2.54 Å (of which 1 C is now 2.89 Å away), and lies 0.9 Å off the site, and one C atom has moved 1.2 Å away from the defect's site. At a charge of −3, it has 3 Sr at 2.32 to 2.39 Å, 1 N at 2.70 Å and 1 O at 2.82 Å, where O had 1 C at 1.29 Å (of which 1 C is now 2.97 Å away), and lies 1.1 Å off the site, and one C atom has moved 1.1 Å off its site.", "At a charge of +1, DD-RSH-CAM leaves a force of 1.6 eV/Å, net of any in the perfect cell, on an atom, so that state might gain up to some tenths of an eV by relaxing."]}, "run_times": {"this_property": ["Our DFT code, r²SCAN DFPT permittivity and Born charges with their ground state (42 atoms, 3×3×3 k-mesh, further k-points of its own for the field's response): 27 s on 16 vCPUs (AMD EPYC).", "Our DFT code, RPA@r²SCAN dielectric matrix at one q-point with its ground state (42 atoms, 1 k-point, 2,147 empty bands, 100 eV screening cutoff): 67 s on 16 vCPUs (AMD EPYC).", "Our DFT code, DD-RSH-CAM single point (42 atoms, 3×3×3 k-mesh): 2.0 min on 16 vCPUs (AMD EPYC).", "Our DFT code, DD-RSH-CAM's screened stand-in single point with band energies (42 atoms, 3×3×3 k-mesh, bands at 1 k-point): 3.0 min on 16 vCPUs (AMD EPYC).", "Our DFT code, r²SCAN single point (42 atoms, 3×3×3 k-mesh): 23 s on 4 vCPUs (Intel Xeon 6975P-C).", "Our DFT code, HSE06 single point with band energies (42 atoms, 3×3×3 k-mesh, bands at 1 k-point): 2.4 min on 16 vCPUs (AMD EPYC).", "Our DFT code, r²SCAN single point with band energies (42 atoms, 54 k-points, bands at 4 k-points): 15 s on 16 vCPUs (AMD EPYC).", "Our DFT code, r²SCAN DFPT Γ-point phonons, permittivity and Born charges with their ground state (42 atoms, 3×3×3 k-mesh, further k-points of its own for the field's response): 3.0 min on 16 vCPUs (AMD EPYC).", "pydefect, finite-size charge corrections, 24 runs: 2 to 3 s each on 4 vCPUs, summing to 59 s.", "Its runs, timed or not, include those on the perfect crystal, and the semilocal search for the defect's structures."]}}